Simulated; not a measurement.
{"formula": "Ru3Ge7", "space_group": "Im-3m", "property": "orbital make-up of the electronic states", "method": {"name": "r²SCAN, with Löwdin's projections of the states", "program": "our DFT code", "known_error": "In our tests on 61 crystals, our DFT code and VASP agreed within 0.05 eV on a centre and 1 point on a share nine times in ten, but another choice of orbitals often changes a share by 10 to 60% of itself, and typically moves a centre by 0.1 eV, or by 0.3 for an early metal's d and 0.7 for a metal's p."}, "notes": ["Our DFT code projects the states on free atoms' orbitals, made orthogonal by Löwdin's method, and our own script averages over energy, so counts and shares are approximate.", "A shell's centre is the mean energy of the middle 80% of its filled states, over all its element's atoms, and its marks are the means around their 10% and 90% points. Its count includes its share of the bonds, so a formally empty shell has one too.", "Energies are from the Fermi level, and states are counted down to −12 eV, or −17 for Ge 4s and Ge 4p. A shell may have gaps between its marks, so its centre is a mean and needn't be a level. Weight in a distant band can pull a mark far out, and the centre too.", "Densities of states are of both spins, and are converged to about 5%, except beside narrow peaks and in dips. Those at the Fermi level are averaged over about 0.1 eV, so beside a steep edge they take in its tail.", "The rest of the states lies in shells that aren't named, such as most elements' outer s, or in no orbital, as between the atoms. Most metals' empty p shells aren't projected on, so their neighbours' counts and shares take in part of that weight."], "values": {"filled_shells": {"Ru 4d": {"electrons_per_atom": 7.5, "centre_eV": -2.41, "lower_mark_eV": -5.7, "upper_mark_eV": -0.6}, "Ge 4s": {"electrons_per_atom": 1.4, "centre_eV": -8.19, "lower_mark_eV": -11.0, "upper_mark_eV": -2.7}, "Ge 4p": {"electrons_per_atom": 2.4, "centre_eV": -3.4, "lower_mark_eV": -8.6, "upper_mark_eV": -0.6}}, "states_at_the_fermi_level_per_eV_per_atom": 0.42, "mean_states_per_eV_per_atom_in_ranges_from_the_fermi_level": {"−1.5 to 0 eV": 0.83, "−0.3 to 0 eV": 0.66, "0 to 0.3 eV": 0.2, "0 to 1.5 eV": 0.2}, "shares_at_the_fermi_level_percent": {"Ge 4p": 54, "Ru 4d": 33, "Ge 4s": 9, "the rest": 3}, "states_at_the_fermi_level_per_eV_per_atom_of_its_element": {"Ru 4d": 0.46, "Ge 4s": 0.054, "Ge 4p": 0.32}}, "structure": {"cell": {"a": 8.678}, "sites": [["Ru", "12e", 0.3423, 0, 0], ["Ge", "12d", 0.25, 0, 0.5], ["Ge", "16f", 0.1609, 0.1609, 0.1609]], "relaxed_in": "r²SCAN", "starting_structure": "a calculated one from the Alexandria database"}, "ground_state": {"method": "r²SCAN", "program": "our DFT code", "energy_above_hull_meV_per_atom": 88, "magnetic_order": "none"}, "notes_on_the_results": {"notes": ["Within 1.5 eV of the Fermi level the density of states, per eV and atom and averaged over about 0.1 eV, is highest (1.22) at −0.60 eV. It stays above half of that from −1.53 to −0.43 eV, which reaches beyond those 1.5 eV. Within 1.5 eV of the Fermi level it is lowest (0.030) at +1.35 eV."]}, "run_times": {"this_property": ["Our DFT code, r²SCAN single point with density of states (20 atoms, 6×6×6 k-mesh, 11×11×11 k-mesh for the density of states): 24 s on 16 vCPUs (AMD EPYC)."]}}